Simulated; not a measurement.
{"formula": "K3VCl6", "space_group": "P2_1/c", "property": "orbital make-up of the electronic states", "method": {"name": "r²SCAN+U+rVV10 (U = 1 eV on V), with Löwdin's projections of the states", "program": "our DFT code", "known_error": "In our tests on eleven compounds of Cr to Ni, VASP's U, which acts on other orbitals than our DFT code's, gave the d states 1 to 9 points more of the valence edge, in one made the lowest empty state another band's, and moved the d states' centre up by up to 0.4 eV and the anion's p down by up to 0.6 in the five where those were compared, while another choice of orbitals often changes a share by 10 to 60% of itself."}, "notes": ["Our DFT code projects the states on free atoms' orbitals, made orthogonal by Löwdin's method, and our own script averages over energy, so counts and shares are approximate.", "A shell's centre is the mean energy of the middle 80% of its filled states, over all its element's atoms, and its marks are the means around their 10% and 90% points. Its count includes its share of the bonds, so a formally empty shell has one too.", "Energies are from the valence-band top, and states are counted down to −17 eV. A shell may have gaps between its marks, so its centre is a mean and needn't be a level. Weight in a distant band can pull a mark far out, and the centre too.", "The U lowers the filled states of the shell that it acts on and raises the empty ones, so these figures depend on its size.", "The shares of the highest filled and the lowest empty state are means over any states that are degenerate with them. Those within 0.3 eV can differ, since a flatter band nearby can outweigh that state.", "The rest of the states lies in shells that aren't named, such as most elements' outer s, or in no orbital, as between the atoms. Most metals' empty p shells aren't projected on, so their neighbours' counts and shares take in part of that weight.", "The remaining notes are on the crystal's structure and ground state.", "In our tests on five chlorides and bromides, the gap in r²SCAN with a U was up to 1.5 eV too narrow.", "r²SCAN+U+rVV10 can choose the wrong magnetic order, or give one to a crystal that really has none."], "caution": "The crystal's structure or ground state is in some doubt; see the notes after the results.", "structure": {"cell": {"a": 7.067, "b": 7.579, "c": 12.497, "beta": 125.11}, "sites": [["K", "2a", 0, 0, 0], ["K", "4e", 0.2811, 0.0793, 0.7514], ["V", "2d", 0.5, 0, 0.5], ["Cl", "4e", 0.1691, 0.0361, 0.2799], ["Cl", "4e", 0.2708, 0.6661, 0.0502], ["Cl", "4e", 0.4013, 0.2303, 0.0592]], "relaxed_in": "r²SCAN+U+rVV10 (U = 1 eV on V)", "starting_structure": "a calculated one from the Alexandria database"}, "values": {"filled_shells": {"K 3p": {"electrons_per_atom": 6.0, "centre_eV": -12.04, "lower_mark_eV": -12.1, "upper_mark_eV": -12.0}, "V 3d": {"electrons_per_atom": 3.3, "centre_eV": -1.8, "lower_mark_eV": -4.3, "upper_mark_eV": -0.1}, "Cl 3p": {"electrons_per_atom": 5.6, "centre_eV": -2.07, "lower_mark_eV": -3.2, "upper_mark_eV": -1.1}}, "shares_within_0.3_eV_of_the_valence_band_top_percent": {"V 3d": 68, "Cl 3p": 30, "the rest": 2}, "shares_within_0.3_eV_of_the_conduction_band_bottom_percent": {"V 3d": 86, "Cl 3p": 12, "the rest": 2}, "shares_of_the_highest_filled_state_percent": {"V 3d": 65, "Cl 3p": 34, "the rest": 1}, "shares_of_the_lowest_empty_state_percent": {"V 3d": 87, "Cl 3p": 11, "the rest": 2}, "other_spins_edge_below_the_valence_band_top_eV": 0.96, "other_spins_edge_above_the_conduction_band_bottom_eV": 1.2, "top_and_bottom_have_opposite_spins": false}, "ground_state": {"method": "r²SCAN+U+rVV10", "program": "our DFT code", "energy_above_hull_meV_per_atom": 23, "magnetic_order": "ferromagnetic", "kind_of_order_is_decided_in_this_method": false}, "notes_on_the_results": {"notes": ["The highest energy at which K 3p holds most of the states is −11.92 eV, and the next band begins 7.80 eV above that.", "The remaining notes are on the crystal's structure and ground state.", "The crystal lies 23 meV per atom above another structure of this formula, one built by analogy with a form of K₃RhCl₆, in space group P2_1/c too but with its atoms arranged differently.", "The magnetic order is undecided, since the lowest states are too close to rank with confidence. The spins lie 7.1 Å or more apart and hardly couple, so they would be paramagnetic at all but the lowest temperatures.", "The gap depends on the order: in r²SCAN+U+rVV10 and on the same k-points, another state, with opposed spins and no net moment, has a gap that is 0.06 eV wider.", "The electrons with a U may settle in several states, and this is the lowest that a search found in this cell."]}, "run_times": {"this_property": ["Our DFT code, r²SCAN+U+rVV10 single point with density of states (20 atoms, 48 k-points, 384-point k-mesh for the density of states, spin-polarised): 2.9 min on 16 vCPUs (Intel Xeon)."]}}